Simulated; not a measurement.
{"formula": "Ba2CeThO6", "space_group": "P2_1/c", "property": "relaxed structure and formation energy", "method": {"name": "r²SCAN", "program": "our DFT code", "known_error": "On oxides and halides in our tests, it missed measured formation enthalpies by 0.07 eV per atom and volumes by 1% on average. Its competing phases and elements may have used any of our builds. Put on one zero, their energies agreed within 0.13 meV per atom in nine of ten, but about one magnetic run in fifty ended in another state."}, "notes": ["A learned potential took the relaxation's first steps, and DFT finished it. No distortion of lower symmetry was looked for, except any that an order of spins or orbitals brings, so the crystal may be unstable against one.", "The values with spin–orbit coupling rest on a further run, with no atom moved. All the others leave it out. In our tests on ThN and ThTe, the coupling raised the formation energy by 0.01 eV per atom in our DFT code, but by 0.06 and 0.03 in VASP.", "The hull is built from a list of measured and predicted phases of these elements, in the same method. Most of those were relaxed by a learned potential and then loosely by DFT, which in a few left the potential's cell as it was.", "In our tests the cohesive energies of Th to Cm missed by up to 1 eV per atom.", "A label such as O1 counts that element's sites, in the structure's order.", "Through its 9 O, Ba shares faces with 1 Ce and 1 Th, edges with 6 Ba, 3 Ce and 3 Th, and corners with 6 Ba. Through its 6 O, Ce shares faces with 2 Ba, edges with 6 Ba, and corners with 6 Th. Through its 6 O, Th shares faces with 2 Ba, edges with 6 Ba, and corners with 6 Ce.", "The formation energy is relative to bcc Ba, fcc Ce, fcc Th and O₂ molecules.", "Thorium has no stable isotope, so this crystal is radioactive.", "The gap in r²SCAN is typically 20 to 30% too narrow, by our tests.", "With spin–orbit coupling a gap in r²SCAN is usually too narrow, so it needn't be nearer the real one than the gap without."], "values": {"formation_energy_eV_per_atom": -3.524, "energy_above_hull_meV_per_atom": 8, "cohesive_energy_eV_per_atom": 6.63, "band_gap_eV": 2.4, "gap_is_direct": true, "least_direct_gap_eV": 2.4, "density_g_per_cm3": 6.96, "volume_Å3_per_atom": 17.72, "magnetic_order": "none", "formation_energy_with_spin_orbit_eV_per_atom": -3.527, "band_gap_with_spin_orbit_eV": 2.05, "least_direct_gap_with_spin_orbit_eV": 2.05, "dimensions_of_bonding": 3, "is_polar": false, "nearest_neighbours_Å": {"Ce–O": 2.26, "Th–O": 2.31, "Ba–O": 2.68}, "neighbours": {"Ba": "9 O at 2.68 to 3.53 Å [1 more O at 3.65 Å]", "Ce": "6 O (2 at 2.26 and 4 at 2.27 Å) [CeO₆ octahedron]", "Th": "6 O (2 at 2.31 and 4 at 2.32 Å) [ThO₆ octahedron]", "O1": "1 Ce at 2.27 Å, 1 Th at 2.31 Å and 3 Ba (1 at 2.71, 1 at 2.99 and 1 at 3.22 Å)", "O2": "1 Ce at 2.26 Å, 1 Th at 2.32 Å and 3 Ba (1 at 2.71, 1 at 2.99 and 1 at 3.23 Å)", "O3": "1 Ce at 2.27 Å, 1 Th at 2.32 Å and 3 Ba (1 at 2.68, 1 at 2.90 and 1 at 3.53 Å)"}, "shortest_distances_of_other_pairs_Å": {"Ba–Ce": 3.72, "Ba–Th": 3.73}, "lowest_mixture_of_other_formulas": [{"formula": "BaCeO3", "space_group": "Pnma", "share_of_atoms": 0.5, "formation_energy_eV_per_atom": -3.428, "structure_is_from": "the Materials Project"}, {"formula": "Ba2ThO4", "space_group": "Pbam", "share_of_atoms": 0.35, "formation_energy_eV_per_atom": -3.398, "structure_is_from": "Alexandria"}, {"formula": "ThO2", "space_group": "Fm-3m", "share_of_atoms": 0.15, "formation_energy_eV_per_atom": -4.194, "structure_is_from": "the Materials Project"}], "energy_above_that_mixture_meV_per_atom": 8}, "structure": {"cell": {"a": 6.3, "b": 6.319, "c": 10.894, "beta": 125.22}, "sites": [["Ba", "4e", 0.2413, 0.0275, 0.7498], ["Ce", "2a", 0, 0, 0], ["Th", "2d", 0.5, 0, 0.5], ["O", "4e", 0.1664, 0.2183, 0.4533], ["O", "4e", 0.2341, 0.7131, 0.4535], ["O", "4e", 0.3332, 0.0233, 0.2469]], "relaxed_in": "r²SCAN", "before_relaxation": {"source": "a calculated one from the Alexandria database", "space_group": "P2_1/c", "cell": {"a": 6.338, "b": 6.366, "c": 10.967, "beta": 125.19}, "sites": [["Ba", "4e", 0.241, 0.0276, 0.7497], ["Ce", "2a", 0, 0, 0], ["Th", "2d", 0.5, 0, 0.5], ["O", "4e", 0.1697, 0.2197, 0.4547], ["O", "4e", 0.2339, 0.715, 0.4547], ["O", "4e", 0.3305, 0.0232, 0.2473]]}}, "notes_on_the_results": {"notes": ["Another structure of this formula, one built by analogy with a form of Ba₂CePaO₆, in space group Fm-3m, lies 72 meV per atom above the crystal.", "No moments survive from a start with parallel spins.", "The band gap is direct, at Γ. The conduction bands are as low at the zone-boundary point k = (0.5, 0, 0), to within 0.01 eV. Here k is in the reciprocal axes of the conventional cell."]}, "run_times": {"relaxation_and_ground_state": ["The learned potential PET-MAD, first guess at the structure, which DFT may not use (20 atoms): 10 s on 4 vCPUs (AMD EPYC).", "Our DFT code, r²SCAN single point, 2 runs (20 atoms): 24 s (24 k-points) and 60 s (36 k-points, spin-polarised) on 4 vCPUs (Intel Xeon).", "Our DFT code, r²SCAN single point (20 atoms, 120 k-points): 11 s on 16 vCPUs (AMD EPYC).", "Our DFT code, r²SCAN relaxation (20 atoms, 36 k-points, 5 steps): 10 s on 16 vCPUs (AMD EPYC).", "Our DFT code, r²SCAN single point with band energies, 2 runs (20 atoms, 36 k-points): 7 s (bands at 19 k-points) and 17 s (bands at 85 k-points) on 16 vCPUs.", "Our DFT code, r²SCAN+SOC single point with band energies, 2 runs (20 atoms, 24 k-points): 13 s (bands at 14 k-points) and 19 s (with a search for the band edges over many further k-points) on 16 vCPUs (AMD EPYC).", "Together these used 27 vCPU-minutes."]}}